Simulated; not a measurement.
{"material": "amorphous Hf₅₁Ta₄₉ oxide", "nominal_atomic_percent": {"Hf": 15.72, "O": 69.18, "Ta": 15.1}, "how_its_cells_were_made": "The learned potential PET-MAD-S 1.6 cooled 6 melts of about 102 atoms (starting temperature 4500 K) at 98 to 99 K/ps, with its pressure corrected to DFT's, to 45% of their starting temperature, and then to 300 K in a few ps. VASP, in r²SCAN+rVV10 without spin, then relaxed each glass's atoms and volume at 0 K. Springs kept the hot anions from pairing. So fast a quench leaves more disorder than a real glass has, and the composition may really crystallise or unmix.", "cell": "Number 2 of 6. One cell's values scatter about the glass's.", "atoms_in_the_cell": {"Hf": 16, "O": 67, "Ta": 14}, "structure": {"method": "A learned potential's quench, last relaxed in r²SCAN+rVV10 by our DFT code.", "cubic_cell_side_angstrom": 10.653, "positions_angstrom": {"Hf": [[8.04, 8.05, 6.03], [5.06, 9.96, 2.14], [1.29, 10.56, 1.07], [1.55, 3.87, 6.74], [10.24, 4.55, 9.51], [5.74, 2.05, 0.33], [4.85, 9.09, 5.81], [6.15, 5.35, 5.15], [5.44, 4.98, 1.91], [9.87, 8.68, 9.01], [0.75, 2.26, 3.85], [3.7, 7.01, 8.8], [3.85, 1.69, 6.12], [9.47, 5.01, 5.65], [2.74, 3.77, 0.24], [7.8, 7.34, 1.83]], "O": [[4.03, 2.35, 9.62], [2.27, 5.9, 7.68], [3.46, 3.44, 7.15], [2.99, 10.56, 5.32], [4.67, 10.59, 7.28], [1.65, 2.02, 0.38], [2.7, 1.08, 7.86], [4.15, 8.95, 9.25], [1.45, 6.68, 2.59], [5.26, 3.17, 4.77], [0.87, 8.29, 7.75], [10.04, 2.53, 9.66], [0.42, 2.09, 7.25], [6.83, 3.36, 2.43], [8.32, 7.67, 10.56], [8.4, 9.9, 9.6], [6.47, 6.13, 0.6], [5.94, 0.99, 2.75], [1.66, 8.15, 4.71], [5.66, 2.35, 7.21], [2.31, 2.54, 5.18], [6.27, 3.57, 9.73], [10.47, 4.87, 7.43], [0.04, 3.53, 5.23], [9.4, 9.56, 6.69], [1.04, 4.98, 0.36], [7.78, 3.85, 4.75], [4.62, 0.3, 0.46], [10.48, 6.66, 9.65], [2.96, 9.44, 1.91], [3.88, 5.0, 9.54], [10.56, 0.15, 8.59], [2.19, 10.63, 9.91], [4.48, 3.26, 1.34], [1.57, 3.55, 8.94], [3.46, 7.92, 6.75], [8.32, 1.34, 8.03], [5.69, 6.86, 8.73], [9.88, 7.3, 1.84], [6.04, 0.67, 9.15], [0.46, 8.84, 0.09], [1.91, 3.73, 2.76], [1.86, 0.79, 2.93], [7.65, 1.61, 0.59], [2.58, 7.23, 10.43], [6.76, 9.5, 6.65], [7.83, 6.03, 6.06], [10.34, 6.98, 5.63], [4.53, 5.47, 3.78], [8.67, 8.15, 3.97], [8.38, 7.58, 8.04], [10.11, 0.5, 0.78], [9.72, 5.52, 3.65], [6.03, 7.49, 5.35], [9.05, 4.74, 0.91], [4.32, 9.1, 3.86], [6.54, 8.79, 1.9], [8.31, 4.98, 8.98], [9.67, 2.7, 2.85], [10.62, 0.73, 4.96], [5.52, 5.0, 6.98], [5.64, 0.71, 5.27], [0.52, 9.3, 2.92], [1.95, 5.48, 5.16], [3.49, 5.47, 1.54], [7.08, 5.81, 3.06], [8.0, 1.31, 5.63]], "Ta": [[8.89, 0.96, 10.09], [6.64, 0.72, 7.27], [2.35, 9.72, 3.76], [8.65, 4.22, 2.59], [0.92, 6.98, 0.54], [9.75, 0.76, 6.61], [1.59, 7.21, 6.49], [7.39, 6.51, 9.41], [4.96, 3.85, 8.39], [1.22, 1.57, 9.06], [4.03, 0.11, 9.16], [10.49, 7.63, 3.64], [2.61, 5.32, 3.32], [6.65, 2.11, 4.22]]}}, "density": {"method": "The volume that VASP's r²SCAN+rVV10 gave after the learned potential's quench.", "known_error": "It was 4% from the measured density (root mean square) in 45 oxide glasses and dense films.", "g_per_cm3": 8.87}, "thermal_conductivity": {"method": "Calculated by the harmonic theory of Allen and Feldman, in r²SCAN+rVV10 without spin, by our plane-wave PAW DFT code. That relaxed the cell's atoms again at its volume, to 0.003 eV/Å, and found its force constants by perturbation theory, at 500 eV and Γ. They were interpolated to 4×4×4 wavevectors, with the long-ranged forces of the Born charges. A mode's diffusivity sums its couplings to the others by the heat flux, and we gave that sum's delta function a Gaussian's standard deviation of 1.2 meV, which is four spacings of the lower half of the modes. The modes have Bose–Einstein statistics, and the structure is frozen at every temperature. Anharmonicity, the long free paths of sound waves, any electrons' heat and a film's interfaces are left out.", "known_error": "It usually reads low, and it failed its check on films. For about 55 bulk oxide glasses at room temperature, it gave a median 0.8 of the measured value, and 0.65 to 1.1 for eight in ten. About a quarter of those were measured as diffusivities, which we multiplied by our own heat capacities. For 19 oxide and nitride films the median was 0.8 too, but that range was 0.5 to 1.6, and it predicted the changes between one laboratory's films no better than assuming none. In–Zn and In–Ga–Zn oxides read 0.45 to 0.75, and no oxide of Hf or Zr could be checked. Other temperatures are nearly unchecked, and the cold values can be much lower still, as Si₃N₄'s was at 100 K.", "at_300_k_w_per_m_k": 0.793, "along_x_y_and_z_at_300_k_w_per_m_k": [0.818, 0.776, 0.786], "by_temperature_w_per_m_k": {"100 K": 0.383, "150 K": 0.53, "200 K": 0.644, "250 K": 0.73, "300 K": 0.793, "400 K": 0.876, "500 K": 0.924, "600 K": 0.953}}, "dielectric_response": {"method": "Perturbation theory in r²SCAN+rVV10 by our DFT code, on a shifted 2×2×2 mesh, with the ions' part from the harmonic modes at Γ. One soft mode can dominate that part in a cell.", "known_error": "These weren't themselves checked against measurements. In 356 oxide cells both constants were a median 2% above those of a method in VASP, whose static constant erred by about 25% against measured oxides. That one was 1.6 to 1.8 times too high for five of nine films with much La or Zr, and only 0.4 to 0.6 of the four highest measured constants, those of Nb₂O₅, SrTa₂O₆, LaLuO₃ and a bismuth borate.", "electronic_dielectric_constant": 4.47, "static_dielectric_constant": 18.7, "mean_born_charges_e": {"Hf": 5.26, "O": -2.46, "Ta": 5.74}}, "run_times": ["r²SCAN+rVV10 relaxation, perturbation theory with a field and Allen–Feldman sums in our DFT code (97 atoms): 699 s on 16 vCPUs (AMD EPYC)."]}